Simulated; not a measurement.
{"formula": "Rb2Yb2BiP", "space_group": "P4mm", "property": "effective masses", "method": {"name": "r²SCAN+rVV10 without spin–orbit coupling or phonons, as the bare bands' conductivity masses, averaged over each edge's carriers at 300 K", "program": "The DFT code and BoltzTraP2 26.3.1"}, "notes": ["A carrier's mass is the harmonic mean over directions.", "The distance to the next band is the least at one k-point, among the states within 0.1 eV of the edge.", "Spin–orbit coupling on its heavy atoms can change the masses markedly.", "Values are capped at 50 mₑ. A heavier mass is only rough, and the interpolation's noise can make it far too light.", "Coordinates of k are in the reciprocal axes of the conventional cell.", "The remaining notes are on the crystal's structure and ground state.", "r²SCAN binds trivalent Yb too weakly, by about 0.6 eV for each Yb atom beyond its usual error, and divalent YbCl₂ by 0.4, in our tests against measurement.", "r²SCAN puts ytterbium's filled 4f states too high, so the real gap may be much wider than r²SCAN's.", "With spin–orbit coupling a gap in r²SCAN+rVV10 is usually too narrow, so it needn't be nearer the real one than the gap without."], "caution": "Some of these results are doubtful; see the notes after them.", "structure": {"cell": {"a": 5.118, "c": 8.317}, "sites": [["Rb", "1a", 0, 0, 0], ["Rb", "1b", 0.5, 0.5, 0.2588], ["Yb", "2c", 0.5, 0, 0.6557], ["Bi", "1a", 0, 0, 0.4319], ["P", "1b", 0.5, 0.5, 0.8097]], "relaxed_in": "r²SCAN+rVV10", "starting_structure": "a calculated one from the Open Quantum Materials Database"}, "values": {"electron_mass_mₑ": 0.72, "electron_masses_by_direction_mₑ": {"in the ab plane": 0.86, "along c": 0.54}, "electron_density_of_states_mass_mₑ": 1.2, "effective_density_of_conduction_states_at_300_K_per_cm3": 3.1e+19, "conduction_bottom_at": "Γ", "distance_to_the_next_conduction_band_eV": 0.31, "hole_mass_mₑ": "over 50", "hole_masses_by_direction_mₑ": {"in the ab plane": "over 50", "along c": "over 50"}, "hole_density_of_states_mass_mₑ": "over 50", "valence_top_at": "near k = (0.33, 0.05, 0.5)", "distance_to_the_next_valence_band_eV": 0.0}, "ground_state": {"method": "r²SCAN+rVV10", "program": "dft", "energy_above_hull_meV_per_atom": 122, "magnetic_order": "none"}, "notes_on_the_results": {"notes": ["The conduction band comes within 0.02 eV of its bottom at M too.", "The valence band comes within 0.02 eV of its top at M too.", "Holes, whose edge lies at a point near k = (0.33, 0.05, 0.5): 100 mₑ in the ab plane and 850 along c, with a harmonic mean of 140. Their band comes within 0.02 eV of that edge at M, where the gap counts as direct. Their density-of-states mass, with all bands and valleys, is 85 mₑ. At the edge's own wavevector, the next band lies 0.03 eV lower. Among the states within 0.1 eV of the edge, that vertical distance falls to zero.", "HSE06 puts the valence top at M, so the holes' masses may differ from these.", "The gap of these bands, 0.22 eV, is well under HSE06's, 1.30, so their edges may be other states than the real ones, or have other shapes.", "A check of the slopes at some points suggests that the interpolation makes the holes about 9% too heavy.", "r²SCAN+rVV10 puts ytterbium's filled 4f states too high, so the holes here may be theirs where a real crystal's aren't.", "The remaining notes are on the crystal's structure and ground state.", "Spin–orbit coupling takes the ground state's density of states at the Fermi level from 0.00 to 10.08 per eV per atom."], "on_the_method": {"known_error": "We have no test on bands as narrow as its holes', whose masses depend strongly on the functional, and whose real carriers often hop as small polarons."}}, "run_times": {"this_property": ["r²SCAN+rVV10 single point with band energies, 3 runs (6 atoms, 100 k-points): from 11 s (bands at 39 k-points) to 23 s (bands at 13 k-points) on 4 vCPUs, summing to 52 s.", "r²SCAN+rVV10 single point with band energies, 4 runs (6 atoms, 100 k-points): from 6 s (bands at 138 k-points) to 15 s (bands at 320 k-points) on 16 vCPUs, summing to 43 s.", "BoltzTraP2, band interpolation and Boltzmann transport (6 atoms, 16 bands, 281 irreducible k-points): 14 s on 4 vCPUs (AMD EPYC).", "Together these used 16 vCPU-minutes."]}}